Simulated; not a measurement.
{"material": "amorphous Ta₆₇Hf₂₃Nb₁₀ oxide", "family": "optical oxide films and glasses", "design": {"base": "Ta", "second": "Hf", "second_percent": 23, "third": "Nb", "third_percent": 10, "fourth": null, "fourth_percent": 0}, "nominal_atomic_percent": {"Hf": 6.79, "Nb": 2.95, "O": 70.46, "Ta": 19.79}, "method": "One cell of this glass, which learned potentials quenched from the melt and DFT then relaxed. One cell's values scatter about the glass's. Springs kept the hot anions from pairing. So fast a quench leaves more disorder than a real glass has, and the composition may really crystallise or unmix. VASP then calculated the cells in r²SCAN+rVV10 at one k-point, without spin. A cell counts as relaxed if no force is over 0.15 eV/Å. A learned potential proposes how the ions follow a strain or a field, and directions in which it slides are pinned. That can leave one cell's modulus a fifth too high. The moduli are Voigt's averages, an upper bound. Neighbours are counted within 1.32 times the cation's usual distance to its three nearest anions, and their means are over the cations. The mean bond length averages each kind of bond's median. The formation energy is from the elements' crystals and molecules, whose runs had their own cutoff and k-meshes, with no correction. The electrons' responses are plain r²SCAN's. The spectrum is of independent electrons on a finer mesh, with the empty bands raised by HSE06's shift. Tauc's line is fitted where α is 30,000 to 200,000 per cm, and no gap is given where it ends well below the cells' lowest transitions. The index is at 633 nm, from ε∞ in a finite field, with that spectrum's dispersion.", "check_against_measurements": {"summary": "Against measurements on dense films and bulk glasses of oxides and oxynitrides, this method's mean error, and its root-mean-square error in a change, were: density 1% low and 5% (45 cases); Young's modulus 18% low and 21% (29 cases); index 1% high and 3% (34 cases); dielectric constant κ 3% low and 37% (76 cases); Tauc gap 13% low and 23% (31 cases, and 1 with no value). Over amorphous materials of all sorts, they were 1% high and 2% for 50 bond lengths, and 1% high and 13% for 53 coordination numbers. No formation energy or thermal conductivity was compared.", "properties": {"density": {"bar": "met", "least_change_taken_as_resolved": "12%"}, "Young's modulus": {"bar": "missed, with an error in a change of 21% (23% among films), against a bar of 11% and 64% for predicting no change", "least_change_taken_as_resolved": "26%"}, "refractive index": {"bar": "missed, with an error in a change of 4.1% among films, against a bar of 3.5% and 19% for predicting no change", "least_change_taken_as_resolved": "7%"}, "dielectric constant κ": {"bar": "missed, with an error in a change of 37% (45% among films), against a bar of 15% and 90% for predicting no change", "least_change_taken_as_resolved": "57%"}, "Tauc gap": {"bar": "missed, with an error in a change of 23%, against a bar of 9% and 39% for predicting no change", "least_change_taken_as_resolved": "26%"}, "mean bond length": {"bar": "missed, with an error in a change of 2.7% among films, against a bar of 2% and 22% for predicting no change", "least_change_taken_as_resolved": "4%"}, "mean coordination number": {"bar": "missed, with an error in a change of 13% (15% among films), against a bar of 10% and 69% for predicting no change", "least_change_taken_as_resolved": "17%"}}}, "doubts": [], "atoms_in_the_cell": {"Hf": 7, "Nb": 3, "O": 69, "Ta": 19}, "density_g_per_cm3": 7.572, "youngs_modulus_gpa": 102.2, "mean_coordination": 5.759, "mean_bond_length_angstrom": 1.995, "formation_energy_ev_per_atom": -3.153, "static_dielectric_constant": 21.911, "refractive_index": 2.108, "tauc_gap_ev": 4.411, "bulk_modulus_gpa": 83.347, "shear_modulus_gpa": 39.44, "electronic_dielectric_constant": 4.265, "hse06_gap_between_levels_at_gamma_ev": 4.25, "failures": [], "structure_from_the_learned_potential": {"cubic_cell_side_angstrom": 11.023, "positions_angstrom": {"Hf": [[1.118, 7.216, 5.651], [7.325, 0.578, 9.344], [10.393, 3.185, 6.508], [3.422, 8.539, 2.803], [8.899, 10.207, 1.648], [9.894, 5.223, 3.999], [1.301, 0.481, 0.951]], "Nb": [[2.866, 3.064, 7.865], [4.412, 8.693, 6.026], [6.808, 4.388, 9.473]], "O": [[10.434, 3.1, 4.474], [4.732, 10.046, 2.605], [5.559, 6.133, 5.803], [1.918, 7.513, 3.776], [7.002, 8.635, 1.509], [4.323, 8.544, 0.733], [5.654, 10.089, 5.224], [7.489, 10.719, 0.153], [3.0, 7.526, 6.315], [8.43, 2.705, 6.659], [0.148, 4.765, 10.912], [9.135, 1.158, 2.446], [0.11, 6.078, 2.314], [3.336, 1.157, 8.716], [3.635, 3.401, 9.757], [6.128, 3.88, 7.789], [7.841, 9.784, 8.618], [9.736, 8.367, 1.127], [1.109, 1.428, 2.88], [9.521, 4.045, 2.325], [2.754, 5.568, 10.436], [10.157, 7.191, 4.638], [5.781, 8.233, 7.33], [1.139, 7.703, 0.166], [2.714, 2.078, 0.52], [3.084, 6.714, 1.798], [4.098, 2.65, 6.488], [5.878, 5.427, 10.69], [7.501, 8.153, 4.714], [1.124, 10.156, 8.258], [6.397, 1.044, 7.632], [10.1, 4.161, 8.398], [9.455, 9.72, 3.562], [1.378, 3.176, 6.809], [1.096, 2.902, 9.445], [10.59, 1.401, 7.496], [1.166, 0.577, 5.486], [2.075, 10.198, 2.385], [8.836, 7.68, 7.144], [7.671, 5.944, 8.575], [3.434, 4.971, 4.239], [5.018, 0.957, 1.104], [5.9, 3.718, 5.098], [0.259, 9.023, 5.824], [2.594, 10.667, 10.684], [9.086, 1.581, 9.672], [10.583, 10.752, 0.707], [8.419, 3.961, 10.358], [3.942, 1.205, 3.965], [7.923, 5.548, 4.084], [4.757, 7.871, 4.168], [0.061, 2.358, 0.697], [9.672, 5.087, 6.143], [0.46, 6.61, 7.466], [6.863, 1.436, 4.795], [5.207, 10.777, 9.979], [9.286, 10.378, 6.296], [6.096, 2.365, 10.042], [0.921, 5.34, 4.68], [3.033, 9.698, 4.664], [9.94, 6.783, 9.696], [3.778, 10.069, 7.164], [6.959, 10.874, 2.525], [1.983, 4.189, 1.846], [6.598, 7.859, 10.112], [3.382, 4.854, 7.425], [8.465, 6.181, 0.914], [3.221, 8.355, 9.287], [5.938, 6.306, 2.402]], "Ta": [[6.666, 2.446, 6.427], [9.283, 8.813, 5.117], [6.795, 6.871, 0.795], [6.473, 6.673, 4.217], [4.407, 4.58, 5.788], [10.392, 6.776, 0.564], [2.327, 0.292, 3.997], [0.045, 10.803, 6.796], [1.936, 3.851, 10.947], [4.345, 1.594, 10.448], [9.775, 6.095, 7.896], [10.359, 2.436, 2.61], [10.132, 3.092, 10.05], [7.282, 8.042, 8.37], [1.973, 5.639, 3.058], [5.731, 0.282, 3.881], [2.901, 7.354, 10.876], [5.718, 10.148, 0.895], [2.903, 10.203, 8.846]]}}, "structure_relaxed_by_dft": {"cubic_cell_side_angstrom": 11.0, "positions_angstrom": {"Hf": [[1.104, 7.214, 5.651], [7.294, 0.558, 9.315], [10.387, 3.188, 6.48], [3.401, 8.523, 2.793], [8.887, 10.181, 1.635], [9.875, 5.22, 3.962], [1.301, 0.46, 0.95]], "Nb": [[2.865, 3.056, 7.867], [4.415, 8.678, 6.003], [6.773, 4.344, 9.461]], "O": [[10.408, 3.091, 4.45], [4.704, 10.04, 2.59], [5.554, 6.174, 5.837], [1.917, 7.49, 3.776], [7.006, 8.589, 1.522], [4.349, 8.498, 0.738], [5.636, 10.093, 5.196], [7.486, 10.673, 0.141], [3.01, 7.503, 6.296], [8.415, 2.72, 6.636], [0.127, 4.748, 10.887], [9.093, 1.161, 2.412], [0.124, 6.071, 2.308], [3.35, 1.166, 8.699], [3.648, 3.388, 9.77], [6.102, 3.894, 7.748], [7.866, 9.754, 8.616], [9.708, 8.348, 1.112], [1.084, 1.406, 2.869], [9.511, 4.045, 2.294], [2.722, 5.536, 10.405], [10.142, 7.184, 4.626], [5.769, 8.258, 7.339], [1.14, 7.678, 0.156], [2.703, 2.064, 0.534], [3.066, 6.693, 1.786], [4.113, 2.66, 6.48], [5.851, 5.391, 10.666], [7.472, 8.138, 4.69], [1.115, 10.154, 8.291], [6.385, 1.037, 7.591], [10.094, 4.153, 8.37], [9.448, 9.7, 3.543], [1.398, 3.165, 6.782], [1.117, 2.891, 9.415], [10.562, 1.424, 7.513], [1.142, 0.575, 5.498], [2.053, 10.165, 2.387], [8.812, 7.665, 7.098], [7.661, 5.921, 8.55], [3.438, 4.989, 4.264], [5.053, 0.962, 1.107], [5.908, 3.771, 5.079], [0.247, 9.018, 5.842], [2.654, 10.674, 10.678], [9.039, 1.576, 9.651], [10.564, 10.719, 0.674], [8.406, 3.958, 10.311], [3.909, 1.212, 3.974], [7.914, 5.541, 4.087], [4.748, 7.859, 4.145], [0.079, 2.345, 0.673], [9.654, 5.081, 6.12], [0.461, 6.606, 7.461], [6.836, 1.475, 4.74], [5.215, 10.746, 9.96], [9.244, 10.379, 6.279], [6.099, 2.357, 10.006], [0.908, 5.326, 4.69], [3.018, 9.663, 4.653], [9.899, 6.785, 9.671], [3.746, 10.065, 7.129], [6.956, 10.817, 2.512], [1.967, 4.161, 1.86], [6.574, 7.835, 10.1], [3.381, 4.851, 7.461], [8.446, 6.155, 0.932], [3.231, 8.34, 9.265], [5.9, 6.248, 2.395]], "Ta": [[6.648, 2.45, 6.392], [9.249, 8.803, 5.112], [6.764, 6.831, 0.802], [6.445, 6.645, 4.209], [4.412, 4.603, 5.819], [10.36, 6.75, 0.545], [2.298, 0.286, 4.007], [0.024, 10.789, 6.82], [1.926, 3.832, 10.943], [4.327, 1.581, 10.451], [9.737, 6.075, 7.86], [10.336, 2.426, 2.588], [10.118, 3.076, 10.003], [7.277, 8.016, 8.362], [1.972, 5.622, 3.073], [5.7, 0.305, 3.843], [2.905, 7.319, 10.847], [5.727, 10.098, 0.898], [2.914, 10.18, 8.822]]}}, "run_times": ["melt and quench on the learned potential PET-MAD-S 1.6 (with VASP's single points, to correct its pressure), 6 runs (98 to 102 atoms): 3,206 to 7,614 s each on 4 vCPUs (AMD EPYC, Intel Xeon).", "r²SCAN+rVV10 relaxation in VASP, 6 runs (98 to 102 atoms): 358 to 2,519 s each on 16 vCPUs (AMD EPYC, Intel Xeon).", "r²SCAN response to a field in VASP, 4 runs (98 to 102 atoms): 2,877 to 3,300 s each on 16 vCPUs (AMD EPYC).", "r²SCAN response to a field in VASP (again, by damped steps, as the Born charges had missed their sum rule) (98 atoms): 5,937 s on 16 vCPUs (AMD EPYC).", "r²SCAN+rVV10 force constants in VASP, 4 runs (98 to 102 atoms): 765 to 1,217 s each on 16 vCPUs (AMD EPYC, Intel Xeon).", "r²SCAN+rVV10 elastic constants in VASP, 6 runs (98 to 102 atoms): 1,037 to 4,255 s each on 16 vCPUs (AMD EPYC, Intel Xeon).", "HSE06 levels in VASP, 4 runs (98 to 102 atoms): 275 to 337 s each on 16 vCPUs (AMD EPYC, Intel Xeon).", "r²SCAN optical spectrum in VASP, 4 runs (98 to 102 atoms): 780 to 1,160 s each on 16 vCPUs (AMD EPYC, Intel Xeon).", "r²SCAN response to a field in VASP (again, by damped steps, as the Born charges had missed their sum rule), with no result: 6,774 s on 16 vCPUs (AMD EPYC)."]}